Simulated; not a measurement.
{"formula": "Cs2LiAsO4", "space_group": "Cmc2_1", "property": "lattice thermal conductivity", "of": {"temperature_K": 600}, "method": {"name": "the phonons' Boltzmann equation with three-phonon, four-phonon and isotope scattering, and wave-like tunnelling between branches, on forces from r²SCAN", "program": "The DFT code, phono3py 4.13 and FourPhonon 1.3, with our own scripts for the force constants", "known_error": "In our tests near 300 K, some in PBEsol, crystals that were too anharmonic for this method or had imaginary modes came out at 0.3 to 4 times the measured value."}, "notes": ["An element's sites are numbered in the order in which the structure lists them.", "Wavevectors q are in the reciprocal axes of the conventional cell. After ≡ comes the shortest equivalent one.", "The remaining notes are on the crystal's structure and ground state.", "The gap in r²SCAN is typically 20 to 30% too narrow, by our tests."], "caution": "Some of these results are doubtful; see the notes after them.", "structure": {"cell": {"a": 5.979, "b": 12.261, "c": 8.201}, "sites": [["Cs", "4a", 0, 0.0664, 0], ["Cs", "4a", 0, 0.3953, 0.1466], ["Li", "4a", 0, 0.2067, 0.4165], ["As", "4a", 0, 0.3017, 0.7023], ["O", "4a", 0, 0.1658, 0.6586], ["O", "4a", 0, 0.3619, 0.5152], ["O", "8b", 0.2321, 0.3383, 0.8073]], "relaxed_in": "r²SCAN", "starting_structure": "a measured one from the Crystallography Open Database"}, "values": {"conductivity_W_per_m_K": null}, "ground_state": {"method": "r²SCAN", "program": "dft", "energy_above_hull_meV_per_atom": 0, "magnetic_order": "none"}, "notes_on_the_results": {"notes": ["The conductivity isn't settled, since at 600 K the calculated widths of its phonons are on average 11.7% of their frequencies, and we trust this perturbation theory only up to 8%. Without four-phonon scattering, whose calculated rates are unsure once they are so high, the mean width would be 6.7%. The fitted force constants give no imaginary phonon.", "The solution itself came to 0.66 W/(m K), as a mean over directions. That and the figures below may be far off, and count as no values. In our tests, crystals that were too anharmonic mostly came out at 0.4 to 0.9 times their measured conductivities, but CuI at 4 times. The force constants were fitted to the forces in 86 randomly displaced supercells, with Born charges found by perturbation theory with r²SCAN.", "By direction, the solution came to 0.88 W/(m K) along a, 0.45 along b and 0.66 along c.", "The heat capacity is 2.05 MJ/(m³ K). In displacements as large as classical thermal motion's, the cubic forces are 27% of the harmonic ones. The strongest bonds set that figure, which says little of a loosely held atom. Over all the modes, most of which carry little heat, the phonons' widths are on average 11.7% of their frequencies, and would be 6.7% without four-phonon scattering. Four-phonon collisions make 28% of the scattering of those that carry the heat.", "Half of the heat is carried by phonons below 32 cm⁻¹, and nine tenths below 131, in a spectrum that reaches 853 and whose widest gap runs from 499 to 769. Half is carried by free paths of over 4.6 nm, in modes that hold 0.93% of the heat capacity. Half is carried by phonons that are faster than 1.6 km/s, and half by those that live longer than 2.7 ps. These medians follow whichever modes still carry the heat, so more scattering can raise them.", "By frequency, in steps of 50 cm⁻¹ from zero, the shares of the heat are 72, 15, 6, 1, 0, 0, 1 and 2%, with 4% above 400. By branch, counted from the lowest at each wavevector, the first 6 carry 27, 23, 20, 3, 1 and 1%, and the other 42 together 25%.", "These are the 8 modes with the largest shares of the heat on this mesh of 630 wavevectors, each with its number of equivalent wavevectors, its frequency, speed and lifetime, and their joint share: branch 3 at q = (1/9, 0, 0), ×2, 26 cm⁻¹, 3.7 km/s, 7.7 ps, 2.8%; branch 3 at q = (1/9, 1/5, 0), ×4, 29 cm⁻¹, 3.4 km/s, 5.7 ps, 2.7%; branch 3 at q = (1/9, 1/5, 1/7), ×8, 32 cm⁻¹, 3.0 km/s, 4.0 ps, 2.6%; branch 3 at q = (0, 1/5, 0), ×2, 17 cm⁻¹, 3.1 km/s, 12 ps, 2.5%; branch 3 at q = (1/9, 0, 1/7), ×4, 30 cm⁻¹, 3.2 km/s, 5.0 ps, 2.1%; branch 2 at q = (0, 0, 1/7), ×2, 9 cm⁻¹, 1.5 km/s, 32 ps, 1.8%; branch 3 at q = (0, 1/5, 1/7), ×4, 25 cm⁻¹, 3.0 km/s, 4.8 ps, 1.7%; branch 2 at q = (1/9, 0, 0), ×2, 10 cm⁻¹, 1.7 km/s, 21 ps, 1.6%. The modes nearest Γ also stand for the longer waves that the mesh misses, so their shares, and those of the lowest frequencies, depend on the mesh. The four-phonon rates are sampled at random, so the lifetime and share of a mode that is scattered mostly that way can be far off.", "It would be 25% higher without four-phonon scattering, the same with one isotope of each element, and the same by relaxation times, which treat every collision as resisting the flow. Tunnelling between modes gives 48% of it, or 0.32 W/(m K), which is left out of the shares of the heat above. Our own correction for the longest sound waves, which phono3py's mesh samples poorly, gives 6% of the conductivity. In grains of 100 nm, whose walls scatter every phonon, it is 0.63 W/(m K), or 95% as much. That includes 0.32 W/(m K) of tunnelling, which was calculated again with the walls' scattering added to the modes' widths. Of the heat in those grains, tunnelling aside, half is carried below 33 cm⁻¹ and nine tenths below 138, and the lowest three branches carry 67%. With tunnelling, the conductivity within such a grain is 0.83 W/(m K) along a, 0.43 along b and 0.63 along c. Tunnelling isn't calculated again for the mean values without four-phonon scattering and with one isotope of each element, but is held at 0.32 W/(m K).", "By the fitted force constants, the lowest optical mode at Γ is 45 cm⁻¹, moving the atoms mostly along b, with 90% of its kinetic energy on Cs (61% on Cs1 and 29% on Cs2); and the lowest mode of the waves that double the cell, at the zone-boundary point q = (1, 0, 0) ≡ (0, 1, 0), is 20 cm⁻¹, moving the atoms mostly along c, with 66% of its kinetic energy on Cs (36% on Cs2 and 31% on Cs1), 18% on As and 15% on O. Under 40 cm⁻¹ the fit can be off by tens of cm⁻¹, and can hide a weak instability. A mode can be low because its atoms are heavy, so these shares needn't show which atom is held most loosely.", "At 600 K its phonons are strongly damped. Heat then also shifts their frequencies, which is left out, and can change the value by a third or more.", "A separate calculation of its harmonic spectrum, by frozen waves, found no imaginary mode at its own wavevectors."]}, "run_times": {"this_property": ["Drawing of randomly displaced supercells: 2 s on 4 vCPUs (AMD EPYC).", "r²SCAN single point, 82 runs: from 7 s (80 atoms, 2 k-points) to 22 s (80 atoms, 2×2×2 k-mesh) on 16 vCPUs (AMD EPYC), summing to 14 min.", "r²SCAN single point, 8 runs: from 15 s to 21 s (both of those: 64 atoms, 2 k-points) on 4 vCPUs (AMD EPYC), summing to 2.6 min.", "r²SCAN DFPT permittivity and Born charges with their ground state (16 atoms, 45 k-points, further k-points of its own for the field's response): 14 s on 16 vCPUs (AMD EPYC).", "phono3py and FourPhonon, phonon Boltzmann transport with three-phonon scattering and randomly sampled four-phonon processes, after a fit of force constants to given forces (16 atoms, 630 three-phonon q-points): 4.5 min on 16 vCPUs (AMD EPYC).", "Together these used 5.1 vCPU-hours."]}}